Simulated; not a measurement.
{"formula": "TiV3", "space_group": "P4/nmm", "property": "electric field gradients and quadrupole couplings", "method": {"name": "r²SCAN", "program": "dft", "known_error": "In our tests on 74 crystals, none a known magnet or with a U, 83 quadrupole couplings lay typically 10% from the measured ones, but small ones can be far off, and in four salts with nearly degenerate d orbitals Fe's Mössbauer splittings were mostly 1.6 to 3 times too large."}, "notes": ["The gradients are for atoms at rest. Vzz is the tensor's principal value of largest size. A coupling is the size of eQVzz/h, for the isotope's tabulated quadrupole moment Q (Stone, IAEA, INDC(NDS)-0833, 2021). A site's number counts its element's sites in the structure's order.", "The gradients are those of the magnetic state, whose order, uneven filling of the orbitals or slight distortion can give a site a gradient or an asymmetry that the structure's symmetry forbids. Where it makes a site's atoms differ, the largest is given. An NQR line leaves out the hyperfine field of that order, which would split it.", "The remaining notes are on the crystal's structure and ground state.", "r²SCAN can give a metal moments that are too large, or that the real one lacks, and can choose the wrong order.", "r²SCAN's large moments on V made several metals' volumes over 5% too large in our tests."], "caution": "Some of these results are doubtful; see the notes after them.", "structure": {"origin_choice": 2, "cell": {"a": 3.057, "c": 12.605}, "sites": [["Ti", "2c", 0.25, 0.25, 0.0716], ["V", "2c", 0.25, 0.25, 0.3259], ["V", "2c", 0.25, 0.25, 0.5587], ["V", "2c", 0.25, 0.25, 0.7899]], "relaxed_in": "r²SCAN", "starting_structure": "a calculated one from the Alexandria database"}, "values": {"sites": {"Ti": {"Vzz_1e21_V_per_m2": -0.09, "asymmetry": 0.62, "isotope": "49Ti", "quadrupole_coupling_size_MHz": 0.517, "highest_NQR_line_MHz": 0.106}, "V1": {"Vzz_1e21_V_per_m2": -0.51, "asymmetry": 0.19, "Vzz_axis": "at right angles to c", "isotope": "51V", "quadrupole_coupling_size_MHz": 0.641, "highest_NQR_line_MHz": 0.137}, "V2": {"Vzz_1e21_V_per_m2": 0.68, "asymmetry": 0.53, "Vzz_axis": "at right angles to c", "isotope": "51V", "quadrupole_coupling_size_MHz": 0.858, "highest_NQR_line_MHz": 0.178}, "V3": {"Vzz_1e21_V_per_m2": 0.71, "asymmetry": 0.96, "Vzz_axis": "along c", "isotope": "51V", "quadrupole_coupling_size_MHz": 0.894, "highest_NQR_line_MHz": 0.173}}}, "ground_state": {"method": "r²SCAN", "program": "dft", "energy_above_hull_meV_per_atom": 23, "magnetic_order": "antiferromagnetic"}, "notes_on_the_results": {"notes": ["By Löwdin's projections, V1's d orbitals hold 4.03 electrons, and dxy + dx²−y² − (dxz + dyz)/2 − dz² is 0.00, with z along the axis of Vzz; V2's d orbitals hold 4.00 electrons, and dxy + dx²−y² − (dxz + dyz)/2 − dz² is +0.04, with z along the axis of Vzz; V3's d orbitals hold 3.93 electrons, and dxy + dx²−y² − (dxz + dyz)/2 − dz² is −0.01, with z along the axis of Vzz. These counts move charge from anions to cations, so they compare only between sites with like neighbours, and to about 0.03 electron. A positive imbalance makes Vzz more positive, but uneven p orbitals, which aren't counted, often outweigh it.", "At Ti, a coarser mesh of k-points may change the gradient by up to a quarter, or by 0.04 × 10²¹ V/m² where it is small.", "Where the asymmetry is near 1, Vzz's sign and axis say little.", "The remaining notes are on the crystal's structure and ground state.", "In its magnetic order, a distortion strains the crystal by up to 0.4%, which is averaged out in the structure that is given."]}, "run_times": {"this_property": ["r²SCAN single point with electric field gradients, 2 runs (16 atoms, spin-polarised): 50 s (400 k-points) and 1.7 min (880 k-points) on 16 vCPUs (AMD EPYC).", "r²SCAN single point (16 atoms, 400 k-points, spin-polarised): 57 s on 16 vCPUs (AMD EPYC).", "Together these used 55 vCPU-minutes."]}}